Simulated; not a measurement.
{"formula": "C24H20N2O10Pb2", "space_group": "P-1", "property": "relaxed structure and formation energy", "method": {"name": "r²SCAN+rVV10", "program": "our DFT code", "known_error": "On molecular and organic crystals with hydrogen in our tests, none with a Hubbard U, it put 14 formation energies 0.1 eV per atom below their measured enthalpies, and made volumes 5% too small, on average. Its competing phases and elements may have used any of our builds. Put on one zero, their energies agreed within 0.13 meV per atom in nine of ten, but about one magnetic run in fifty ended in another state."}, "notes": ["The values with spin–orbit coupling rest on a further run, with no atom moved. All the others leave it out. In our tests on six compounds, our DFT code and VASP differed by 0.01 eV per atom on average in the coupling's effect on the formation energy.", "The hull is built from a list of measured and predicted phases of these elements, in the same method. Most of those were relaxed by a learned potential and then loosely by DFT, which in a few left the potential's cell as it was.", "Without spin–orbit coupling, which lowers free atoms of Tl, Pb, Bi and Po, the cohesive energy is too high.", "The formation energy leaves out zero-point energy, which matters with so much hydrogen.", "An organic compound can lie far above the hull and still keep, since its bonds change only over high barriers.", "The groups are judged by their atoms' distances, and leave out bonds to metals.", "A label such as H1 counts that element's sites, in the structure's order.", "The formation energy is relative to N₂ molecules, H₂ molecules, fcc Pb, graphite and O₂ molecules.", "Our list of phases has no other structure of this formula, so none was compared.", "The gap in r²SCAN+rVV10 is typically 20 to 30% too narrow, by our tests.", "With spin–orbit coupling a gap in r²SCAN+rVV10 is usually too narrow, so it needn't be nearer the real one than the gap without."], "values": {"formation_energy_eV_per_atom": -0.414, "energy_above_hull_meV_per_atom": 161, "cohesive_energy_eV_per_atom": 5.17, "band_gap_eV": 3.7, "gap_is_direct": false, "least_direct_gap_eV": 3.75, "density_g_per_cm3": 2.63, "volume_Å3_per_atom": 9.91, "magnetic_order": "none", "formation_energy_with_spin_orbit_eV_per_atom": -0.403, "band_gap_with_spin_orbit_eV": 3.59, "least_direct_gap_with_spin_orbit_eV": 3.63, "covalent_groups_of_non_metals_per_formula_unit": {"C24H16N2O8": 1, "H2O": 2}, "dimensions_of_bonding": 2, "is_polar": false, "nearest_neighbours_Å": {"H–O": 0.97, "H–C": 1.08, "C–O": 1.24, "N–C": 1.33, "C–C": 1.39, "Pb–O": 2.35}, "neighbours": {"N": "2 C at 1.33 and 1.34 Å (120° apart)", "H1, H2, H3, H4, H5, H6, H8 and H9": "1 C at 1.08 to 1.09 Å", "H7 and H10": "1 O at 0.97 to 0.98 Å, facing 1 O at 1.82 to 1.92 Å (O–H···O 157 to 163°)", "Pb": "7 O at 2.35 to 2.86 Å", "C1, C2, C5 and C10": "3 C at 1.39 to 1.50 Å", "C3 and C6": "2 O at 1.24 to 1.29 Å (121 to 122° apart) and 1 C at 1.49 to 1.50 Å", "C4 and C7": "1 N at 1.33 to 1.34 Å and 2 C at 1.40 to 1.50 Å", "C8 and C9": "3 H at 1.09 Å and 1 C at 1.49 to 1.50 Å", "C11 and C12": "1 H at 1.08 to 1.09 Å and 2 C at 1.39 Å (C–C–C 120°)", "O1 and O3": "1 C at 1.26 to 1.27 Å and 1 Pb at 2.54 to 2.59 Å (C–O–Pb 90 to 92°)", "O2": "1 C at 1.29 Å and 2 Pb at 2.35 and 2.52 Å", "O4": "1 C at 1.24 Å and 2 Pb at 2.78 and 2.86 Å", "O5": "2 H at 0.97 and 0.98 Å (108° apart) and 1 Pb at 2.59 Å"}, "shortest_distances_of_other_pairs_Å": {"Pb–C": 2.89}, "lowest_mixture_of_other_formulas": [{"formula": "C", "share_of_atoms": 0.376}, {"formula": "NH3·H2O", "space_group": "Pbca", "share_of_atoms": 0.241, "formation_energy_eV_per_atom": -0.675}, {"formula": "Pb3(CO3)2(OH)2", "space_group": "C2", "share_of_atoms": 0.172, "formation_energy_eV_per_atom": -1.428, "structure_is_from": "our own calculations"}, {"formula": "H2O", "space_group": "R-3", "share_of_atoms": 0.138, "formation_energy_eV_per_atom": -1.067, "structure_is_from": "the Materials Project"}, {"formula": "CH4", "space_group": "I-43m", "share_of_atoms": 0.072, "formation_energy_eV_per_atom": -0.258, "structure_is_from": "the Materials Project"}], "energy_above_that_mixture_meV_per_atom": 161}, "structure": {"cell": {"a": 7.159, "b": 8.934, "c": 9.684, "alpha": 77.67, "beta": 71.75, "gamma": 85.48}, "sites": [["N", "2i", 0.2191, 0.4541, 0.055], ["H", "2i", 0.0694, 0.1078, 0.0777], ["H", "2i", 0.1942, 0.5114, 0.4304], ["H", "2i", 0.248, 0.8182, 0.0797], ["H", "2i", 0.2654, 0.2161, 0.9425], ["H", "2i", 0.317, 0.7439, 0.9145], ["H", "2i", 0.2919, 0.1206, 0.1152], ["H", "2i", 0.28, 0.8303, 0.3252], ["H", "2i", 0.4453, 0.6833, 0.0441], ["H", "2i", 0.4825, 0.5291, 0.7529], ["H", "2i", 0.5064, 0.8538, 0.2976], ["Pb", "2i", 0.2528, 0.1152, 0.4638], ["C", "2i", 0.0102, 0.4065, 0.7788], ["C", "2i", 0.0603, 0.6731, 0.7614], ["C", "2i", 0.0697, 0.2694, 0.7071], ["C", "2i", 0.1146, 0.327, 0.1209], ["C", "2i", 0.129, 0.5357, 0.7159], ["C", "2i", 0.1553, 0.8209, 0.6735], ["C", "2i", 0.1645, 0.5836, 0.107], ["C", "2i", 0.189, 0.185, 0.0607], ["C", "2i", 0.2994, 0.7161, 0.0334], ["C", "2i", 0.3198, 0.523, 0.6021], ["C", "2i", 0.3284, 0.5047, 0.4608], ["C", "2i", 0.4918, 0.518, 0.6414], ["O", "2i", 0.0338, 0.7566, 0.3701], ["O", "2i", 0.0416, 0.9165, 0.6175], ["O", "2i", 0.225, 0.1949, 0.7116], ["O", "2i", 0.3299, 0.8518, 0.6511], ["O", "2i", 0.3801, 0.9063, 0.3074]], "relaxed_in": "r²SCAN+rVV10", "before_relaxation": {"source": "a measured one from the Crystallography Open Database", "space_group": "P-1", "cell": {"a": 7.218, "b": 9.064, "c": 9.959, "alpha": 79.2, "beta": 71.68, "gamma": 85.49}, "sites": [["N", "2i", 0.2153, 0.4453, 0.0621], ["H", "2i", 0.0882, 0.1094, 0.094], ["H", "2i", 0.2177, 0.516, 0.4347], ["H", "2i", 0.2388, 0.7898, 0.0846], ["H", "2i", 0.2481, 0.2025, 0.9685], ["H", "2i", 0.2869, 0.7308, 0.9389], ["H", "2i", 0.2907, 0.1338, 0.1128], ["H", "2i", 0.2924, 0.8371, 0.3379], ["H", "2i", 0.4172, 0.6797, 0.0397], ["H", "2i", 0.4854, 0.5239, 0.7311], ["H", "2i", 0.4881, 0.8588, 0.3019], ["Pb", "2i", 0.2456, 0.1114, 0.4772], ["C", "2i", 0.0148, 0.414, 0.7758], ["C", "2i", 0.0591, 0.6774, 0.7553], ["C", "2i", 0.0752, 0.2736, 0.7103], ["C", "2i", 0.1131, 0.3202, 0.1296], ["C", "2i", 0.1282, 0.5404, 0.7125], ["C", "2i", 0.1542, 0.8222, 0.6705], ["C", "2i", 0.1579, 0.5745, 0.1112], ["C", "2i", 0.1922, 0.1786, 0.0709], ["C", "2i", 0.2867, 0.7054, 0.037], ["C", "2i", 0.3206, 0.5253, 0.5999], ["C", "2i", 0.3313, 0.5098, 0.4608], ["C", "2i", 0.491, 0.5146, 0.6385], ["O", "2i", 0.0248, 0.7552, 0.3668], ["O", "2i", 0.0452, 0.9117, 0.6086], ["O", "2i", 0.2253, 0.1995, 0.7194], ["O", "2i", 0.3224, 0.8538, 0.6568], ["O", "2i", 0.3782, 0.9043, 0.3132]]}}, "measured": ["Measured at 298 K: a = 7.218 Å, b = 9.064 Å, c = 9.959 Å, α = 79.20°, β = 71.68° and γ = 85.49° (Zhu et al., Acta Crystallographica E, 2013; COD 2237647). The relaxed volume is 5.4% smaller. In the measured cell, the relaxed fractional coordinates put every atom but H within 0.14 Å of its measured place, and every H within 0.29 Å. A measured place of H is often rough, above all where it was found with X-rays, which hardly see H and put it too near the atom that it is bonded to."], "notes_on_the_results": {"notes": ["DFT reaches this structure both by itself and after a learned potential has taken the relaxation's first steps. No distortion of lower symmetry was looked for, except any that an order of spins or orbitals brings, so the crystal may be unstable against one.", "Its volume ends 5% smaller than in the measured structure from which it began. The calculation leaves out thermal and zero-point expansion.", "Through its 7 O, Pb shares edges with 2 Pb. That count leaves out N and C.", "The strongest bonds, judged by their lengths, form layers, and the shortest contact between those is H–H at 2.37 Å. Between atoms other than H it is C–O at 3.29 Å.", "No moments survive from a start with parallel spins.", "The band gap is indirect, from the zone-boundary point k = (0.5, 0, 0.5) to the zone-boundary point k = (0.5, 0.5, 0.5). The least direct gap lies at the zone-boundary point k = (0.5, 0.5, 0.5). Here k is in the reciprocal axes of the conventional cell."]}, "run_times": {"relaxation_and_ground_state": ["The learned potential PET-MAD, first guess at the structure, which DFT may not use (58 atoms): 61 s on 4 vCPUs (AMD EPYC).", "Our DFT code, r²SCAN+rVV10 single point, 3 runs (58 atoms): from 8 s (12 k-points) to 22 s (18 k-points, spin-polarised) on 16 vCPUs (AMD EPYC), summing to 45 s.", "Our DFT code, r²SCAN+rVV10 relaxation, 3 runs (58 atoms): from 27 s (12 k-points, 13 steps) to 56 s (18 k-points, 16 steps) on 16 vCPUs (AMD EPYC), summing to 1.9 min.", "Our DFT code, r²SCAN+rVV10 single point with band energies, 3 runs (58 atoms, 18 k-points): from 17 s (bands at 45 k-points) to 24 s (bands at 46 k-points) on 16 vCPUs (AMD EPYC), summing to 61 s.", "Our DFT code, r²SCAN+rVV10+SOC single point with band energies, 2 runs (58 atoms, 12 k-points): 26 s (bands at 13 k-points) and 34 s (with a search for the band edges over many further k-points) on 16 vCPUs (AMD EPYC).", "Together these used 78 vCPU-minutes."]}}